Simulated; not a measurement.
{"formula": "C7H7ClCuN", "space_group": "P2_1/c", "property": "one free layer's structure and bands, and the energy to peel it off the crystal", "method": {"name": "r²SCAN+rVV10, with HSE06 for the gap that is marked so", "program": "dft", "known_error": "In our tests its exfoliation energies lay within the wide scatter of measurements for three crystals and 35% under the one measurement for a fourth, the gaps of 11 monolayers were on average a fifth narrower than tunnelling spectra give on a substrate (which itself narrows them), and the ionisation energies of three dichalcogenides were within 0.15 eV of the usual values on a substrate, so that with the narrow gaps their affinities came out 0.4 to 0.6 eV too large, while wide-gap BN's ionisation energy was 1.5 eV too small. Those tests were all without HSE06."}, "notes": ["Energies are for each Å² that the layer has in the crystal.", "X lies along the layer's a, and Y along its b.", "The layer's values leave out spin–orbit coupling.", "The shortest contact between the crystal's layers is H–H.", "The layer was relaxed with about 14 Å of vacuum between its images, keeping its symmetry, and wasn't tested for distortions or unstable vibrations. Its cell is converged to about 0.3% by its stress, with any steps made between relaxations in fixed cells.", "The space group and the ground state are the bulk crystal's, as are the sizes of the errors in the later notes, though their warnings about the method hold for the layer too.", "The remaining notes are on the crystal's structure and ground state.", "r²SCAN binds monovalent Cu in halides too weakly against divalent Cu and the metal, by 0.3 to 0.5 eV for each Cu atom in our tests against measurement. So it makes the real CuCl, CuBr and CuI unstable, and halides with less Cu too stable.", "r²SCAN+rVV10 puts Cu's and Ag's filled d levels too high, so such a compound's gap is typically 0.6 to 1.1 eV too narrow, and can close."], "caution": "Some of these results are doubtful; see the notes after them.", "values": {"exfoliation_energy_meV_per_Å2": 14.2, "exfoliation_energy_meV_per_atom": 31, "layer_band_gap_eV": 2.21, "layer_gap_is_direct": null, "layer_least_direct_gap_eV": 2.24, "layer_least_direct_gap_at": "Γ", "layer_band_gap_hse06_eV": 3.32, "layer_ionisation_energy_eV": 5.08, "layer_electron_affinity_eV": 2.87, "layer_magnetic_order": "none", "layer_thickness_between_outermost_nuclei_Å": 5.66, "layer_strain_when_freed_percent": {"least": -5.1, "greatest": -2.8}, "layer_spacing_in_the_crystal_Å": 4.95, "shortest_contact_between_layers_Å": 2.6}, "structure": {"free_layer": {"layer_group_in_its_standard_setting": "p2_1/b11", "cell": {"a": 9.093, "b": 14.838, "gamma": 90.0}, "columns": ["element", "x", "y", "height_Å"], "atoms": [["N", 0.0268, 0.6803, -0.374], ["N", 0.4732, 0.1803, -0.374], ["N", 0.5268, 0.8197, 0.374], ["N", 0.9732, 0.3197, 0.374], ["H", 0.6344, 0.2987, -2.828], ["H", 0.8656, 0.7987, -2.828], ["H", 0.5065, 0.1541, -2.37], ["H", 0.9935, 0.6541, -2.37], ["H", 0.7361, 0.4361, -2.084], ["H", 0.7639, 0.9361, -2.084], ["H", 0.5458, 0.7823, -1.604], ["H", 0.9542, 0.2823, -1.604], ["H", 0.0774, 0.1352, -1.329], ["H", 0.4226, 0.6352, -1.329], ["H", 0.7303, 0.5704, -0.689], ["H", 0.7697, 0.0704, -0.689], ["H", 0.1301, 0.9893, -0.638], ["H", 0.3699, 0.4893, -0.638], ["H", 0.6301, 0.5107, 0.638], ["H", 0.8699, 0.0107, 0.638], ["H", 0.2303, 0.9296, 0.689], ["H", 0.2697, 0.4296, 0.689], ["H", 0.5774, 0.3648, 1.329], ["H", 0.9226, 0.8648, 1.329], ["H", 0.0458, 0.7177, 1.604], ["H", 0.4542, 0.2177, 1.604], ["H", 0.2361, 0.0639, 2.084], ["H", 0.2639, 0.5639, 2.084], ["H", 0.0065, 0.3459, 2.37], ["H", 0.4935, 0.8459, 2.37], ["H", 0.1344, 0.2013, 2.828], ["H", 0.3656, 0.7013, 2.828], ["Cu", 0.1256, 0.5627, -0.142], ["Cu", 0.3744, 0.0627, -0.142], ["Cu", 0.6256, 0.9373, 0.142], ["Cu", 0.8744, 0.4373, 0.142], ["C", 0.5956, 0.2837, -1.828], ["C", 0.9044, 0.7837, -1.828], ["C", 0.5239, 0.2035, -1.587], ["C", 0.9761, 0.7035, -1.587], ["C", 0.694, 0.4299, -1.073], ["C", 0.806, 0.9299, -1.073], ["C", 0.617, 0.3458, -0.792], ["C", 0.883, 0.8458, -0.792], ["C", 0.5063, 0.7608, -0.634], ["C", 0.9937, 0.2608, -0.634], ["C", 0.063, 0.1789, -0.471], ["C", 0.437, 0.6789, -0.471], ["C", 0.6943, 0.5066, -0.273], ["C", 0.8057, 0.0066, -0.273], ["C", 0.1943, 0.9934, 0.273], ["C", 0.3057, 0.4934, 0.273], ["C", 0.563, 0.3211, 0.471], ["C", 0.937, 0.8211, 0.471], ["C", 0.0063, 0.7392, 0.634], ["C", 0.4937, 0.2392, 0.634], ["C", 0.117, 0.1542, 0.792], ["C", 0.383, 0.6542, 0.792], ["C", 0.194, 0.0701, 1.073], ["C", 0.306, 0.5701, 1.073], ["C", 0.0239, 0.2965, 1.587], ["C", 0.4761, 0.7965, 1.587], ["C", 0.0956, 0.2163, 1.828], ["C", 0.4044, 0.7163, 1.828], ["Cl", 0.0454, 0.4833, -1.893], ["Cl", 0.4546, 0.9833, -1.893], ["Cl", 0.5454, 0.0167, 1.893], ["Cl", 0.9546, 0.5167, 1.893]], "relaxed_in": "r²SCAN+rVV10"}, "bulk_crystal": {"cell": {"a": 7.858, "b": 9.354, "c": 10.476, "beta": 109.89}, "sites": [["N", "4e", 0.1641, 0.0112, 0.2879], ["H", "4e", 0.036, 0.5717, 0.1352], ["H", "4e", 0.1118, 0.7073, 0.5231], ["H", "4e", 0.198, 0.2195, 0.5852], ["H", "4e", 0.2793, 0.0594, 0.8005], ["H", "4e", 0.341, 0.5646, 0.6971], ["H", "4e", 0.4861, 0.1308, -0.0092], ["H", "4e", 0.5238, 0.2448, 0.1406], ["Cu", "4e", 0.3531, 0.1219, 0.4248], ["C", "4e", 0.0079, 0.5098, 0.2131], ["C", "4e", 0.0721, 0.6463, 0.5963], ["C", "4e", 0.1076, 0.1455, 0.9073], ["C", "4e", 0.1449, 0.0649, 0.8072], ["C", "4e", 0.2014, 0.5674, 0.6934], ["C", "4e", 0.2457, 0.2247, 0.0127], ["C", "4e", 0.4315, 0.2085, 0.0436], ["Cl", "4e", 0.3921, 0.5748, 0.1177]], "relaxed_in": "r²SCAN+rVV10", "starting_structure": "a measured one from the Crystallography Open Database"}}, "ground_state": {"method": "r²SCAN+rVV10", "program": "dft", "energy_above_hull_meV_per_atom": 216, "magnetic_order": "none"}, "notes_on_the_results": {"notes": ["The layer changes its shape when it's freed, with atoms moving by up to 0.9 Å.", "The layer's gap comes out indirect, with its valence top at Γ and its conduction bottom at X, but by under 0.1 eV, too little for the method to settle.", "In HSE06, by the DFT code, at the same positions and without spin–orbit coupling, the layer's gap is 3.32 eV, direct or nearly so. The crystal's gap in HSE06 is 3.36 eV."]}, "run_times": {"this_property": ["r²SCAN+rVV10 single point, 15 runs (68 atoms): from 13 s to 36 s (both of those: 36 k-points) on 16 vCPUs, summing to 5.5 min.", "r²SCAN+rVV10 relaxation in a fixed cell, 10 runs (68 atoms): from 42 s (6 k-points, cell with vacuum, 11 steps) to 1.8 min (36 k-points, 11 steps) on 16 vCPUs, summing to 13 min.", "r²SCAN+rVV10 single point with band energies, 2 runs (68 atoms, 6 k-points, cell with vacuum): 64 s (bands at 24 k-points) and 79 s (bands at 41 k-points) on 16 vCPUs (Intel Xeon).", "HSE06 single point with band energies, 2 runs (68 atoms): 53 s (20 k-points, bands at 3 k-points) and 62 s (2 k-points, bands at 2 k-points, cell with vacuum) on 32 vCPUs (Intel Xeon).", "Together these used 6.5 vCPU-hours."]}}